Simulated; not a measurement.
{"property": "adsorption energy", "adsorbate": "Ta(NMe2)5", "adsorbate_name": "pentakis(dimethylamido)tantalum", "adsorbate_formula": "C10H30N5Ta", "surface": "bare C54-TiSi₂(001)", "series": ["Adsorption of compounds of Ta on bare C54-TiSi₂(001), changing the ligands", "Adsorption of Ta(NMe2)5 on bare silicides and aluminides, changing the compound"], "definition": "The energy of the slab with one adsorbate, less those of the relaxed clean slab and the free adsorbate, so that a negative one means binding. It has no zero-point, thermal or spin–orbit term.", "method": "Plane-wave PAW DFT, with a dipole correction and Gaussian smearing of 0.2 eV, extrapolated to none. r²SCAN+rVV10 relaxed the slabs at a cutoff of 570 eV with a shifted 2×2 mesh, and their energies are single points with a Γ-centred 3×3 mesh. rev-vdW-DF2, vdW-DF2 and optB88-vdW each relaxed the lowest structure and its references again, with no search of its own (so a looser form may be lower in it) and with the slab scaled to its own lattice, at 510 eV (570 for vdW-DF2 and optB88-vdW). The free adsorbate is in a box, at Γ with 0.01 eV of smearing, relaxed from a conformer that the learned potential OrbMol chose. The DFT code's cutoffs are the middle of a smooth edge, and its single points have its search for lower electronic states. The slab's runs have no spin.", "slab": "The slab was cut from the bulk crystal, with 4 atomic layers. The lowest 2 are held at the bulk's places. Its cell has 32 Ti and 64 Si, and one adsorbate on one side, which is 0.64 per nm².", "search": "The learned potential PET-MAD with D3 and another learned potential proposed poses from 240 starts and 48 further moves. DFT took a few steps in 11 trials, and went on to relax 6. The search was for the whole molecule, and didn't look for its reactions, whose products may lie much lower. Starts were put in contact, so a barrier may lie between the gas and a structure here.", "known_errors": "This sort of face wasn't checked against measurements. On others r²SCAN+rVV10 mostly bound small adsorbates too strongly, with mean errors of 23% for atoms, radicals and CO on bare metals, 31% for other molecules there and 41% on bare conducting compounds. Against the RPA on its own structures, on Cu, Ru, Mo and TiN, r²SCAN+rVV10 bound molecules more strongly by 0.42 eV on average (44%, in 38 cases), and atoms and radicals by 0.45 eV (12%, in 17). rev-vdW-DF2 did so by 21% and 13%. In 70 random cases, two searches that were at least as thorough as this one differed by over 0.05 eV in five (by up to 1.2 eV, or about 50%), and in a sixth only one of them found a minimum with the molecule whole. So a lower structure is missed in a few per cent or more. In 25 cases, 1.3 to 2 times the area moved the energy by 0.02 eV on average (1%), and 0.19 at most. On ten metallic faces two more held layers moved CO's and O's energies by 0.06 eV on average (2%), and by 0.13 at most.", "notes": ["This four-layer slab takes a slight (2×1) distortion, which is calculated and not a measured one.", "The energies here count from a higher, metastable form."], "adsorption_energy_eV": {"r²SCAN+rVV10": -1.59, "rev-vdW-DF2": -1.46, "vdW-DF2": null, "optB88-vdW": -1.64}, "why_null": {"vdW-DF2": "The slab doesn't keep its form in that functional, where atoms of the clean one moved by up to 1.3 Å."}, "agreement": "The 3 functionals agree on the sign. They span 0.18 eV, or 11% of r²SCAN+rVV10's value.", "lower_product_from_another_start": {"about": "So in r²SCAN+rVV10 the whole adsorbate is at best metastable. The barrier to this wasn't calculated and may be high, and other products may lie lower.", "binding": "It is split into C8H24N4Ta (bonded to the surface's Si and Ti) and C2H6N (bonded to the surface's Ti). Within the adsorbate 1 Ta–N bond opened. Within the slab 2 Si–Si bonds opened.", "energy_from_the_same_zero_eV": {"r²SCAN+rVV10": -3.61, "rev-vdW-DF2": -3.47, "vdW-DF2": null, "optB88-vdW": -3.59}, "why_null": {"vdW-DF2": "The slab doesn't keep its form in that functional, where atoms of the clean one moved by up to 1.3 Å."}}, "log10_of_the_desorption_rate_per_s": {"about": "Only an estimate, which takes the binding energy for the barrier. Its prefactor of 1e16 per second is assumed, and could be off by two or three powers of ten. Each 0.1 eV of error in the energy is about another, and r²SCAN+rVV10 mostly binds too strongly, so the true rate is probably higher, and may lie outside the range. A reaction may come first.", "150 °C": {"r²SCAN+rVV10": -3, "range_over_the_functionals": [-4, -1]}, "300 °C": {"r²SCAN+rVV10": 2, "range_over_the_functionals": [2, 3]}}, "in_r²SCAN+rVV10": {"geometry": {"about": "A bond here is a distance within 0.4 Å of the sum of two covalent radii, or 0.3 Å with H.", "binding": "2 of its H are each bonded to 1 Ti of the surface; 2 of its C are each bonded to 1 Ti of the surface.", "bonds_to_the_surface": {"adsorbate H (which had bonds to 1 C) to surface Ti": {"ang": [2.2, 2.2], "bond_index_ICOBI": [0.05, 0.05]}, "adsorbate C (which had bonds to 3 H and 1 N) to surface Ti": {"ang": [2.72, 2.72], "bond_index_ICOBI": [0.08, 0.08]}}, "height_of_its_lowest_C_over_the_outermost_Si_and_Ti_ang": 2.73, "its_most_changed_bonds_free_and_adsorbed_ang": {"C–H": [[1.102, 1.122], [1.102, 1.122], [1.101, 1.118], [1.101, 1.118]], "Ta–N": [[2.042, 2.059], [2.042, 2.058], [2.026, 2.037], [2.027, 2.037]], "C–N": [[1.444, 1.431], [1.444, 1.431], [1.448, 1.453], [1.448, 1.453]]}, "largest_move_in_the_slab_but_for_H_ang": {"Si": 0.05}, "shortest_distance_to_its_periodic_images_ang": 4.85}, "parts_of_the_energy_eV": {"straining_the_slab": 0.05, "straining_the_adsorbate": 0.17, "between_its_periodic_images_without_the_slab": -0.01, "joining_the_two_in_those_shapes": -1.8}, "rVV10's_term_within_the_whole_eV": -0.9, "bader_charges_e": {"net_on_the_adsorbate's_atoms": -0.15, "at_its_closest_bonds_before_and_after": {"adsorbate H (which had bonds to 1 C)": [-0.03, -0.07], "adsorbate C (which had bonds to 3 H and 1 N)": [0.4, 0.34], "surface Ti": [1.23, 1.26]}}, "dipole_of_the_free_adsorbate_debye": 0.68, "work_function_clean_and_covered_eV": [3.84, 2.93], "d_band_centre_of_the_clean_site_from_the_fermi_level_eV": {"Ti": 0.97}, "other_relaxed_structures": [{"binding": "1 of its H is bonded to 1 Ti of the surface; 2 of its C are each bonded to 1 Ti of the surface.", "closest_bonds": ["adsorbate H (which had bonds to 1 C) to surface Ti, 2.19 Å", "adsorbate C (which had bonds to 3 H and 1 N) to surface Ti, 2.71 Å"], "energy_from_the_same_zero_eV": -1.57}, {"binding": "2 of its H are each bonded to 1 Ti of the surface; 2 of its C are each bonded to 1 Ti of the surface.", "closest_bonds": ["adsorbate H (which had bonds to 1 C) to surface Ti, 2.18 Å", "adsorbate H (which had bonds to 1 C) to surface Ti, 2.19 Å"], "energy_from_the_same_zero_eV": -1.51}, {"binding": "1 of its N is bonded to 1 Ti of the surface; 2 of its H are each bonded to 1 Ti of the surface; 2 of its C are each bonded to 1 Ti of the surface. Within the slab 3 Si–Si bonds opened and 3 Si–Si bonds formed.", "closest_bonds": ["adsorbate N (which had bonds to 2 C and 1 Ta) to surface Ti, 2.24 Å", "adsorbate H (which had bonds to 1 C) to surface Ti, 2.17 Å"], "energy_from_the_same_zero_eV": -1.46}, {"binding": "3 of its H are each bonded to 1 Ti of the surface.", "closest_bonds": ["adsorbate H (which had bonds to 1 C) to surface Ti, 2.12 Å", "adsorbate H (which had bonds to 1 C) to surface Ti, 2.17 Å"], "energy_from_the_same_zero_eV": -1.34}], "structure": {"about": "In Å, from the slab's nearest atom, with z along the outward normal.", "cell_ang": [[12.547, 0.0, 0.0], [-1.763, 12.492, 0.0], [0.0, 0.0, 30.0]], "adsorbate": ["Ta -2.33 -0.73 4.25", "C -4.53 -2.82 4.54", "N -4.05 -1.69 3.76", "C -4.97 -1.39 2.70", "H -4.71 -3.71 3.91", "H -3.80 -3.10 5.30", "H -5.48 -2.58 5.03", "H -4.66 -0.48 2.17", "H -6.00 -1.23 3.07", "H -5.07 -2.27 2.01", "C 0.02 -2.71 4.35", "N -1.35 -2.50 3.89", "C -1.79 -3.69 3.20", "H 0.08 -3.58 5.01", "H 0.38 -1.84 4.90", "H 0.70 -2.90 3.51", "H -2.77 -3.56 2.76", "H -1.79 -4.57 3.86", "H -1.07 -3.94 2.38", "C -2.88 2.23 3.19", "N -3.31 1.05 3.89", "C -4.68 1.25 4.34", "H -1.89 2.10 2.75", "H -2.86 3.11 3.85", "H -3.60 2.48 2.38", "H -4.74 2.13 5.00", "H -5.04 0.38 4.89", "H -5.36 1.44 3.50", "C -1.97 -1.86 7.05", "N -2.33 -0.72 6.22", "C -2.68 0.41 7.06", "H -1.70 -2.72 6.44", "H -2.80 -2.15 7.71", "H -1.11 -1.62 7.70", "H -1.83 0.70 7.70", "H -2.95 1.27 6.45", "H -3.52 0.17 7.71", "C -0.13 1.37 4.52", "N -0.60 0.23 3.75", "C 0.32 -0.08 2.70", "H -0.85 1.65 5.28", "H 0.82 1.12 5.03", "H 0.06 2.25 3.89", "H 0.42 0.80 2.00", "H 1.34 -0.25 3.07", "H 0.01 -0.99 2.17"], "nearest_atoms_of_the_slab": ["Ti 0.00 0.00 0.00", "Ti -4.64 -1.47 0.00", "Ti -3.58 3.10 -0.02", "Ti -1.07 -4.57 -0.02", "Si -5.50 1.22 0.01", "Si 0.86 -2.69 0.01", "Si 1.67 2.38 -0.07", "Si -6.31 -3.85 -0.07", "Si -0.87 2.45 -0.07", "Si -3.78 -3.93 -0.07", "Si -1.91 -1.92 0.00", "Si -2.73 0.45 0.00", "Si 2.69 -0.71 -0.06", "Si -7.34 -0.77 -0.06", "Si -6.33 3.58 0.02", "Si 1.68 -5.05 0.02"]}}, "as_the_other_functionals_relaxed_it": {"rev-vdW-DF2": {"lattice_longer_by_percent": 0.6, "bond_from_its_H_to_Ti_ang": 2.19}, "optB88-vdW": {"lattice_longer_by_percent": 1.0, "binding": "Its H is near enough to the surface's Ti for a long or partial bond.", "distance_from_its_H_to_Ti_ang": 2.22}}, "orbital_levels_from_the_vacuum_eV": {"about": "An empty level within 1.2 eV of the vacuum is left out.", "r²SCAN+rVV10": {"free_adsorbate": {"highest_filled": -4.47}}}, "runs_below": "They are those on the slab with its adsorbate, and any that ran out of memory. The references' had like inputs, and are left out with their warnings. The first steps were stopped after six on purpose, which the DFT code can call a failure.", "run_times": ["run in the DFT code that needed more memory, 2 runs: 96 to 448 s each on 8 vCPUs (AMD EPYC, Intel Xeon).", "relaxations with a learned potential, and not DFT (142 atoms): 46 s on one shared H100.", "search for poses with the learned potential PET-MAD-S 1.6.0 and D3 (142 atoms): 2,158 s on 16 vCPUs (Intel Xeon).", "r²SCAN+rVV10 first steps from several poses in the DFT code, 4 runs (142 atoms): 307 to 4,584 s each on 8 vCPUs (AMD EPYC, Intel Xeon).", "r²SCAN+rVV10 relaxation, 6 runs (142 atoms): 245 to 1,925 s each on 8 vCPUs (AMD EPYC, Intel Xeon).", "r²SCAN+rVV10 single point, 6 runs (142 atoms): 239 to 915 s each on 16 vCPUs (AMD EPYC, Intel Xeon).", "rev-vdW-DF2 relaxation, 2 runs (142 atoms): 318 to 871 s each on 8 vCPUs (AMD EPYC).", "rev-vdW-DF2 single point, 2 runs (142 atoms): 75 to 83 s each on 16 vCPUs (AMD EPYC).", "vdW-DF2 relaxation (142 atoms): 1,073 s on 8 vCPUs (AMD EPYC).", "vdW-DF2 single point, 2 runs (142 atoms): 205 to 268 s each on 16 vCPUs (Intel Xeon).", "optB88-vdW relaxation, 2 runs (142 atoms): 1,323 to 2,715 s each on 8 vCPUs (Intel Xeon).", "optB88-vdW single point, 2 runs (142 atoms): 72 to 137 s each on 16 vCPUs (AMD EPYC, Intel Xeon).", "vdW-DF2 relaxation (142 atoms): 719 s on 16 vCPUs (AMD EPYC)."]}